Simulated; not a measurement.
{"series": "H beside an impurity on one In site of bixbyite In₂O₃ (at In38) in a stack of amorphous Al₂O₃ on bixbyite In₂O₃(001), by the impurity", "what_changes": "the impurity", "about": "These values are gathered from the members' own records, and the series may have further members that aren't given here. A pair of members is compared in the methods that have both. The methods disagree on it if two put it in opposite orders, each by more than any stated margin, and it's otherwise too close to tell if one is within that margin. Signs are counted likewise. A percentage is null where the mean size is within the margin. Agreement between methods doesn't show that they're right.", "quantities": [{"quantity": "the binding energy against the free atoms or radicals, in eV, with the Fermi level at mid-gap in bixbyite In₂O₃", "methods_and_checks": ["Plane-wave PAW DFT, with waves that fade out about a cutoff of 510 eV and end at 561, the one k-point (¼, ¼, ¼) and 0.01 eV of Gaussian smearing. The meta-GGA r²SCAN and the screened hybrid HSE06 each relaxed all the atoms, at a fixed lattice. The learned potential PET-MAD proposed the forms. Each defect is in its lowest held charge, and a group such as OH is whole unless a note says otherwise. A layer's band edges are calculated apart, in the same functional on a k-mesh, and lined up by the potential at its inner atoms. They are the bulk material's, and lack a thin layer's confinement, though a monolayer's are those of the lone sheet. A crystal's have r²SCAN's shift from spin–orbit coupling, which nothing else has, and a glass's lie in the tails of its bands. Against 10 measured activation energies of H₂'s reaction with dangling bonds and of the H's loss, with zero-point terms, HSE06 was 0.35 eV off on average (16% of their size). That missed our marks, but beat predicting no change between like cases. The others' mean misses were: HISS 0.36 eV (17%), r²SCAN 0.39 eV (18%). At the Si and Ge of a channel, its barriers counted from H₂ in the gas were on average 0.33 eV too low (21%), and its energies to free an H atom 0.48 eV too high (18%). Some of the measured barriers count from H₂ dissolved in the oxide, which could move that first error by 0.1 eV (6%) either way. Those are all in Si, SiGe, SiC or SiO₂, and no other material's, passivant's or step's energy was checked. r²SCAN's anharmonic X–H stretches were on average 2.6% from 12 measured ones, some of them on free surfaces. That failed our check, as it did no better between like cases than predicting no change. Against 10 measured levels of dangling bonds at Si and SiC under SiO₂, HSE06 was 0.58 eV off on average (28% of the gap). That failed our check, as it did no better between like cases than predicting no change. On Si its +1/0 levels were on average 0.31 eV too low (28%), and its 0/−1 levels 0.13 eV too high (12%). On SiC those of a C adatom over a second-layer C, which may not be the measured centre, were 2.01 eV too high (62%). Against 46 measured levels of main-group defects in bulk crystals, placed in the middle of such stacks' channels, HSE06 gave a value for 43, and was 0.13 eV off on average (7% of the gap). That missed our marks, but beat predicting no change between like cases. Against 24 measured levels of transition metals placed likewise, HSE06 was 0.18 eV off on average (13% of the gap). That passed our check. Against 9 measured levels in insulators, which are less surely assigned, HSE06 gave a value for 7, and was 0.54 eV off on average (8% of the insulator's calculated gap), mostly too low. That missed our marks, but beat predicting no change between like cases. Against 36 measured valence offsets at insulators, HSE06 was 0.73 eV off on average (36% of their size), mostly too low. That missed our marks, but beat predicting no change between like cases. HSE06's isotropic hyperfine couplings were a median of 22% from 9 measured ones. That missed our marks, but beat predicting no change between like cases. On amorphous Al₂O₃ on bixbyite In₂O₃(001): The disorder of so small a cell leaves a built-in field of about 0.5 V/nm in the film, in HSE06, which shifts its levels with depth."], "members": [{"member": "Al", "note": "At mid-gap HSE06 has the charge 0 when bare, and +1 with the passivant. With the passivant: In charge +1 the atoms ended in different forms in HSE06 and r²SCAN, so part of their difference is one of structure.", "HSE06": 3.91, "HISS": 4.04, "r²SCAN": 3.62}, {"member": "Cu", "HSE06": 4.65, "HISS": 4.9, "r²SCAN": 4.01}, {"member": "Fe", "note": "At mid-gap HSE06 has the charge 0 when bare, and +1 with the passivant.", "HSE06": 3.83, "HISS": 3.94, "r²SCAN": 3.55}, {"member": "Ga", "note": "At mid-gap HSE06 has the charge 0 when bare, and +1 with the passivant.", "HSE06": 3.83, "HISS": 3.95, "r²SCAN": 3.54}, {"member": "Ge", "note": "At mid-gap HSE06 has the charge +1 when bare, and +2 with the passivant. With the passivant: In charge +2 the atoms ended in different forms in HSE06 and r²SCAN, so part of their difference is one of structure.", "HSE06": 3.44, "HISS": 3.56, "r²SCAN": 3.12}, {"member": "Hf", "note": "At mid-gap HSE06 has the charge +1 when bare, and +2 with the passivant.", "HSE06": 3.26, "HISS": 3.35, "r²SCAN": 2.95}, {"member": "Mg", "note": "At mid-gap HSE06 has the charge −1 when bare, and 0 with the passivant. In HSE06's charge +2 the passivant isn't bonded to Mg231, as it is in the rest. A level between the two sorts moves the passivant, which may have a barrier. Bare: In HSE06's charge +1 the stack's own anions have bonded to each other (O98–O99), which takes two holes. A level that makes such a bond may be the stack's own, and the search reaches it beside only some defects. With the passivant: In HSE06's charge +2 the stack's own anions have bonded to each other (O98–O99), which takes two holes. A level that makes such a bond may be the stack's own, and the search reaches it beside only some defects.", "HSE06": 4.38, "HISS": 4.53, "r²SCAN": 4.09}, {"member": "Si", "note": "At mid-gap HSE06 has the charge +1 when bare, and +2 with the passivant.", "HSE06": 4.04, "HISS": 4.17, "r²SCAN": 3.75}, {"member": "Sn", "note": "At mid-gap HSE06 has the charge +1 when bare, and +2 with the passivant.", "HSE06": 3.26, "HISS": 3.35, "r²SCAN": 2.96}, {"member": "Ti", "note": "At mid-gap HSE06 has the charge +1 when bare, and +2 with the passivant.", "HSE06": 3.35, "HISS": 3.45, "r²SCAN": 3.05}, {"member": "W", "note": "At mid-gap HSE06 has the charge +3 when bare, and +4 with the passivant. In HSE06's charge +4, +3 and +2 the passivant isn't bonded to W231, as it is in the rest. A level between the two sorts moves the passivant, which may have a barrier. With the passivant: In charge +2 the atoms ended in different forms in HSE06 and r²SCAN, so part of their difference is one of structure.", "HSE06": 3.1, "HISS": 3.26, "r²SCAN": 2.76}, {"member": "Zn", "note": "At mid-gap HSE06 has the charge −1 when bare, and 0 with the passivant. Bare: In HSE06's charge +1 the stack's own anions have bonded to each other (O82–O87), which takes two holes. A level that makes such a bond may be the stack's own, and the search reaches it beside only some defects. With the passivant: In HSE06's charge +2 the stack's own anions have bonded to each other (O82–O87), which takes two holes. A level that makes such a bond may be the stack's own, and the search reaches it beside only some defects.", "HSE06": 4.51, "HISS": 4.67, "r²SCAN": 4.23}], "agreement": {"margin": 0.05, "all methods": {"on_each_member's_sign": {"agree": 12, "disagree": 0}, "on_each_pair's_order": {"agree": 62, "disagree": 2, "too_close_to_tell": 2}}, "HISS against HSE06": {"on_each_member's_sign": {"agree": 12, "disagree": 0}, "on_each_pair's_order": {"agree": 64, "disagree": 0, "too_close_to_tell": 2}, "mean_difference": 0.134, "mean_absolute_difference_as_percent_of_the_mean_size": 3.5, "mean_absolute_difference_in_changes_between_members_as_percent_of_their_mean_size": 7.4}, "r²SCAN against HSE06": {"on_each_member's_sign": {"agree": 12, "disagree": 0}, "on_each_pair's_order": {"agree": 62, "disagree": 2, "too_close_to_tell": 2}, "mean_difference": -0.328, "mean_absolute_difference_as_percent_of_the_mean_size": 8.6, "mean_absolute_difference_in_changes_between_members_as_percent_of_their_mean_size": 11.8}}}, {"quantity": "the energy that passivation takes up, in eV, with atoms exchanged with their elements and the Fermi level at mid-gap in bixbyite In₂O₃", "methods_and_checks": ["Plane-wave PAW DFT, with waves that fade out about a cutoff of 510 eV and end at 561, the one k-point (¼, ¼, ¼) and 0.01 eV of Gaussian smearing. The meta-GGA r²SCAN and the screened hybrid HSE06 each relaxed all the atoms, at a fixed lattice. The learned potential PET-MAD proposed the forms. Each defect is in its lowest held charge, and a group such as OH is whole unless a note says otherwise. A layer's band edges are calculated apart, in the same functional on a k-mesh, and lined up by the potential at its inner atoms. They are the bulk material's, and lack a thin layer's confinement, though a monolayer's are those of the lone sheet. A crystal's have r²SCAN's shift from spin–orbit coupling, which nothing else has, and a glass's lie in the tails of its bands. Against 10 measured activation energies of H₂'s reaction with dangling bonds and of the H's loss, with zero-point terms, HSE06 was 0.35 eV off on average (16% of their size). That missed our marks, but beat predicting no change between like cases. The others' mean misses were: HISS 0.36 eV (17%), r²SCAN 0.39 eV (18%). At the Si and Ge of a channel, its barriers counted from H₂ in the gas were on average 0.33 eV too low (21%), and its energies to free an H atom 0.48 eV too high (18%). Some of the measured barriers count from H₂ dissolved in the oxide, which could move that first error by 0.1 eV (6%) either way. Those are all in Si, SiGe, SiC or SiO₂, and no other material's, passivant's or step's energy was checked. r²SCAN's anharmonic X–H stretches were on average 2.6% from 12 measured ones, some of them on free surfaces. That failed our check, as it did no better between like cases than predicting no change. Against 10 measured levels of dangling bonds at Si and SiC under SiO₂, HSE06 was 0.58 eV off on average (28% of the gap). That failed our check, as it did no better between like cases than predicting no change. On Si its +1/0 levels were on average 0.31 eV too low (28%), and its 0/−1 levels 0.13 eV too high (12%). On SiC those of a C adatom over a second-layer C, which may not be the measured centre, were 2.01 eV too high (62%). Against 46 measured levels of main-group defects in bulk crystals, placed in the middle of such stacks' channels, HSE06 gave a value for 43, and was 0.13 eV off on average (7% of the gap). That missed our marks, but beat predicting no change between like cases. Against 24 measured levels of transition metals placed likewise, HSE06 was 0.18 eV off on average (13% of the gap). That passed our check. Against 9 measured levels in insulators, which are less surely assigned, HSE06 gave a value for 7, and was 0.54 eV off on average (8% of the insulator's calculated gap), mostly too low. That missed our marks, but beat predicting no change between like cases. Against 36 measured valence offsets at insulators, HSE06 was 0.73 eV off on average (36% of their size), mostly too low. That missed our marks, but beat predicting no change between like cases. HSE06's isotropic hyperfine couplings were a median of 22% from 9 measured ones. That missed our marks, but beat predicting no change between like cases. On amorphous Al₂O₃ on bixbyite In₂O₃(001): The disorder of so small a cell leaves a built-in field of about 0.5 V/nm in the film, in HSE06, which shifts its levels with depth."], "members": [{"member": "Al", "note": "At mid-gap HSE06 has the charge 0 when bare, and +1 with the passivant. With the passivant: In charge +1 the atoms ended in different forms in HSE06 and r²SCAN, so part of their difference is one of structure.", "HSE06": -1.64, "HISS": -1.78, "r²SCAN": -1.28}, {"member": "Cu", "HSE06": -2.38, "HISS": -2.63, "r²SCAN": -1.67}, {"member": "Fe", "note": "At mid-gap HSE06 has the charge 0 when bare, and +1 with the passivant.", "HSE06": -1.56, "HISS": -1.68, "r²SCAN": -1.21}, {"member": "Ga", "note": "At mid-gap HSE06 has the charge 0 when bare, and +1 with the passivant.", "HSE06": -1.56, "HISS": -1.69, "r²SCAN": -1.21}, {"member": "Ge", "note": "At mid-gap HSE06 has the charge +1 when bare, and +2 with the passivant. With the passivant: In charge +2 the atoms ended in different forms in HSE06 and r²SCAN, so part of their difference is one of structure.", "HSE06": -1.18, "HISS": -1.29, "r²SCAN": -0.79}, {"member": "Hf", "note": "At mid-gap HSE06 has the charge +1 when bare, and +2 with the passivant.", "HSE06": -0.99, "HISS": -1.08, "r²SCAN": -0.61}, {"member": "Mg", "note": "At mid-gap HSE06 has the charge −1 when bare, and 0 with the passivant. In HSE06's charge +2 the passivant isn't bonded to Mg231, as it is in the rest. A level between the two sorts moves the passivant, which may have a barrier. Bare: In HSE06's charge +1 the stack's own anions have bonded to each other (O98–O99), which takes two holes. A level that makes such a bond may be the stack's own, and the search reaches it beside only some defects. With the passivant: In HSE06's charge +2 the stack's own anions have bonded to each other (O98–O99), which takes two holes. A level that makes such a bond may be the stack's own, and the search reaches it beside only some defects.", "HSE06": -2.11, "HISS": -2.26, "r²SCAN": -1.76}, {"member": "Si", "note": "At mid-gap HSE06 has the charge +1 when bare, and +2 with the passivant.", "HSE06": -1.78, "HISS": -1.91, "r²SCAN": -1.41}, {"member": "Sn", "note": "At mid-gap HSE06 has the charge +1 when bare, and +2 with the passivant.", "HSE06": -1.0, "HISS": -1.08, "r²SCAN": -0.62}, {"member": "Ti", "note": "At mid-gap HSE06 has the charge +1 when bare, and +2 with the passivant.", "HSE06": -1.09, "HISS": -1.18, "r²SCAN": -0.72}, {"member": "W", "note": "At mid-gap HSE06 has the charge +3 when bare, and +4 with the passivant. In HSE06's charge +4, +3 and +2 the passivant isn't bonded to W231, as it is in the rest. A level between the two sorts moves the passivant, which may have a barrier. With the passivant: In charge +2 the atoms ended in different forms in HSE06 and r²SCAN, so part of their difference is one of structure.", "HSE06": -0.83, "HISS": -1.0, "r²SCAN": -0.42}, {"member": "Zn", "note": "At mid-gap HSE06 has the charge −1 when bare, and 0 with the passivant. Bare: In HSE06's charge +1 the stack's own anions have bonded to each other (O82–O87), which takes two holes. A level that makes such a bond may be the stack's own, and the search reaches it beside only some defects. With the passivant: In HSE06's charge +2 the stack's own anions have bonded to each other (O82–O87), which takes two holes. A level that makes such a bond may be the stack's own, and the search reaches it beside only some defects.", "HSE06": -2.24, "HISS": -2.4, "r²SCAN": -1.9}], "agreement": {"margin": 0.05, "all methods": {"on_each_member's_sign": {"agree": 12, "disagree": 0}, "on_each_pair's_order": {"agree": 62, "disagree": 2, "too_close_to_tell": 2}}, "HISS against HSE06": {"on_each_member's_sign": {"agree": 12, "disagree": 0}, "on_each_pair's_order": {"agree": 64, "disagree": 0, "too_close_to_tell": 2}, "mean_difference": -0.135, "mean_absolute_difference_as_percent_of_the_mean_size": 8.8, "mean_absolute_difference_in_changes_between_members_as_percent_of_their_mean_size": 8.2}, "r²SCAN against HSE06": {"on_each_member's_sign": {"agree": 12, "disagree": 0}, "on_each_pair's_order": {"agree": 62, "disagree": 2, "too_close_to_tell": 2}, "mean_difference": 0.397, "mean_absolute_difference_as_percent_of_the_mean_size": 25.9, "mean_absolute_difference_in_changes_between_members_as_percent_of_their_mean_size": 12.5}}}, {"quantity": "the level +1/0 with the passivant, in eV over the valence edge of bixbyite In₂O₃", "methods_and_checks": ["Plane-wave PAW DFT, with waves that fade out about a cutoff of 510 eV and end at 561, the one k-point (¼, ¼, ¼) and 0.01 eV of Gaussian smearing. The meta-GGA r²SCAN and the screened hybrid HSE06 each relaxed all the atoms, at a fixed lattice. The learned potential PET-MAD proposed the forms. Each defect is in its lowest held charge, and a group such as OH is whole unless a note says otherwise. A layer's band edges are calculated apart, in the same functional on a k-mesh, and lined up by the potential at its inner atoms. They are the bulk material's, and lack a thin layer's confinement, though a monolayer's are those of the lone sheet. A crystal's have r²SCAN's shift from spin–orbit coupling, which nothing else has, and a glass's lie in the tails of its bands. Against 10 measured activation energies of H₂'s reaction with dangling bonds and of the H's loss, with zero-point terms, HSE06 was 0.35 eV off on average (16% of their size). That missed our marks, but beat predicting no change between like cases. The others' mean misses were: HISS 0.36 eV (17%), r²SCAN 0.39 eV (18%). At the Si and Ge of a channel, its barriers counted from H₂ in the gas were on average 0.33 eV too low (21%), and its energies to free an H atom 0.48 eV too high (18%). Some of the measured barriers count from H₂ dissolved in the oxide, which could move that first error by 0.1 eV (6%) either way. Those are all in Si, SiGe, SiC or SiO₂, and no other material's, passivant's or step's energy was checked. r²SCAN's anharmonic X–H stretches were on average 2.6% from 12 measured ones, some of them on free surfaces. That failed our check, as it did no better between like cases than predicting no change. Against 10 measured levels of dangling bonds at Si and SiC under SiO₂, HSE06 was 0.58 eV off on average (28% of the gap). That failed our check, as it did no better between like cases than predicting no change. On Si its +1/0 levels were on average 0.31 eV too low (28%), and its 0/−1 levels 0.13 eV too high (12%). On SiC those of a C adatom over a second-layer C, which may not be the measured centre, were 2.01 eV too high (62%). Against 46 measured levels of main-group defects in bulk crystals, placed in the middle of such stacks' channels, HSE06 gave a value for 43, and was 0.13 eV off on average (7% of the gap). That missed our marks, but beat predicting no change between like cases. Against 24 measured levels of transition metals placed likewise, HSE06 was 0.18 eV off on average (13% of the gap). That passed our check. Against 9 measured levels in insulators, which are less surely assigned, HSE06 gave a value for 7, and was 0.54 eV off on average (8% of the insulator's calculated gap), mostly too low. That missed our marks, but beat predicting no change between like cases. Against 36 measured valence offsets at insulators, HSE06 was 0.73 eV off on average (36% of their size), mostly too low. That missed our marks, but beat predicting no change between like cases. HSE06's isotropic hyperfine couplings were a median of 22% from 9 measured ones. That missed our marks, but beat predicting no change between like cases. On amorphous Al₂O₃ on bixbyite In₂O₃(001): The disorder of so small a cell leaves a built-in field of about 0.5 V/nm in the film, in HSE06, which shifts its levels with depth."], "members": [{"member": "Cu", "HSE06": 0.99, "HISS": 1.19, "TASK": 0.83, "r²SCAN": 0.79}, {"member": "Fe", "HSE06": 2.76, "HISS": 2.93, "TASK": 2.87, "r²SCAN": 2.26}, {"member": "Zn", "note": "In HSE06 these two charges are never the lowest together. Bare: In HSE06's charge +1 the stack's own anions have bonded to each other (O82–O87), which takes two holes. A level that makes such a bond may be the stack's own, and the search reaches it beside only some defects. With the passivant: In HSE06's charge +2 the stack's own anions have bonded to each other (O82–O87), which takes two holes. A level that makes such a bond may be the stack's own, and the search reaches it beside only some defects.", "HSE06": 0.15, "HISS": 0.64, "TASK": -0.53}], "agreement": {"margin": 0.05, "HISS against HSE06": {"on_each_member's_sign": {"agree": 3, "disagree": 0}, "on_each_pair's_order": {"agree": 3, "disagree": 0}, "mean_difference": 0.287, "mean_absolute_difference_as_percent_of_the_mean_size": 22.1, "mean_absolute_difference_in_changes_between_members_as_percent_of_their_mean_size": 12.3}, "TASK against HSE06": {"on_each_member's_sign": {"agree": 2, "disagree": 1}, "on_each_pair's_order": {"agree": 3, "disagree": 0}, "mean_difference": -0.243, "mean_absolute_difference_as_percent_of_the_mean_size": 24.4, "mean_absolute_difference_in_changes_between_members_as_percent_of_their_mean_size": 30.3}, "r²SCAN against HSE06": {"on_each_member's_sign": {"agree": 2, "disagree": 0}, "on_each_pair's_order": {"agree": 1, "disagree": 0}, "mean_difference": -0.35, "mean_absolute_difference_as_percent_of_the_mean_size": 18.7, "mean_absolute_difference_in_changes_between_members_as_percent_of_their_mean_size": 16.9}}}, {"quantity": "the level +2/0 with the passivant, in eV over the valence edge of bixbyite In₂O₃", "methods_and_checks": ["Plane-wave PAW DFT, with waves that fade out about a cutoff of 510 eV and end at 561, the one k-point (¼, ¼, ¼) and 0.01 eV of Gaussian smearing. The meta-GGA r²SCAN and the screened hybrid HSE06 each relaxed all the atoms, at a fixed lattice. The learned potential PET-MAD proposed the forms. Each defect is in its lowest held charge, and a group such as OH is whole unless a note says otherwise. A layer's band edges are calculated apart, in the same functional on a k-mesh, and lined up by the potential at its inner atoms. They are the bulk material's, and lack a thin layer's confinement, though a monolayer's are those of the lone sheet. A crystal's have r²SCAN's shift from spin–orbit coupling, which nothing else has, and a glass's lie in the tails of its bands. Against 10 measured activation energies of H₂'s reaction with dangling bonds and of the H's loss, with zero-point terms, HSE06 was 0.35 eV off on average (16% of their size). That missed our marks, but beat predicting no change between like cases. The others' mean misses were: HISS 0.36 eV (17%), r²SCAN 0.39 eV (18%). At the Si and Ge of a channel, its barriers counted from H₂ in the gas were on average 0.33 eV too low (21%), and its energies to free an H atom 0.48 eV too high (18%). Some of the measured barriers count from H₂ dissolved in the oxide, which could move that first error by 0.1 eV (6%) either way. Those are all in Si, SiGe, SiC or SiO₂, and no other material's, passivant's or step's energy was checked. r²SCAN's anharmonic X–H stretches were on average 2.6% from 12 measured ones, some of them on free surfaces. That failed our check, as it did no better between like cases than predicting no change. Against 10 measured levels of dangling bonds at Si and SiC under SiO₂, HSE06 was 0.58 eV off on average (28% of the gap). That failed our check, as it did no better between like cases than predicting no change. On Si its +1/0 levels were on average 0.31 eV too low (28%), and its 0/−1 levels 0.13 eV too high (12%). On SiC those of a C adatom over a second-layer C, which may not be the measured centre, were 2.01 eV too high (62%). Against 46 measured levels of main-group defects in bulk crystals, placed in the middle of such stacks' channels, HSE06 gave a value for 43, and was 0.13 eV off on average (7% of the gap). That missed our marks, but beat predicting no change between like cases. Against 24 measured levels of transition metals placed likewise, HSE06 was 0.18 eV off on average (13% of the gap). That passed our check. Against 9 measured levels in insulators, which are less surely assigned, HSE06 gave a value for 7, and was 0.54 eV off on average (8% of the insulator's calculated gap), mostly too low. That missed our marks, but beat predicting no change between like cases. Against 36 measured valence offsets at insulators, HSE06 was 0.73 eV off on average (36% of their size), mostly too low. That missed our marks, but beat predicting no change between like cases. HSE06's isotropic hyperfine couplings were a median of 22% from 9 measured ones. That missed our marks, but beat predicting no change between like cases. On amorphous Al₂O₃ on bixbyite In₂O₃(001): The disorder of so small a cell leaves a built-in field of about 0.5 V/nm in the film, in HSE06, which shifts its levels with depth."], "members": [{"member": "Mg", "note": "In HSE06's charge +2 the passivant isn't bonded to Mg231, as it is in the rest. A level between the two sorts moves the passivant, which may have a barrier. Bare: In HSE06's charge +1 the stack's own anions have bonded to each other (O98–O99), which takes two holes. A level that makes such a bond may be the stack's own, and the search reaches it beside only some defects. With the passivant: In HSE06's charge +2 the stack's own anions have bonded to each other (O98–O99), which takes two holes. A level that makes such a bond may be the stack's own, and the search reaches it beside only some defects.", "HSE06": 0.68, "HISS": 1.13, "TASK": -0.27, "r²SCAN": -0.14}, {"member": "Zn", "note": "Bare: In HSE06's charge +1 the stack's own anions have bonded to each other (O82–O87), which takes two holes. A level that makes such a bond may be the stack's own, and the search reaches it beside only some defects. With the passivant: In HSE06's charge +2 the stack's own anions have bonded to each other (O82–O87), which takes two holes. A level that makes such a bond may be the stack's own, and the search reaches it beside only some defects.", "HSE06": 0.52, "HISS": 1.0, "TASK": -0.42, "r²SCAN": -0.28}], "agreement": {"margin": 0.05, "HISS against HSE06": {"on_each_member's_sign": {"agree": 2, "disagree": 0}, "on_each_pair's_order": {"agree": 1, "disagree": 0}, "mean_difference": 0.465, "mean_absolute_difference_as_percent_of_the_mean_size": 77.5, "mean_absolute_difference_in_changes_between_members_as_percent_of_their_mean_size": 18.8}, "TASK against HSE06": {"on_each_member's_sign": {"agree": 0, "disagree": 2}, "on_each_pair's_order": {"agree": 1, "disagree": 0}, "mean_difference": -0.945, "mean_absolute_difference_as_percent_of_the_mean_size": 157.5, "mean_absolute_difference_in_changes_between_members_as_percent_of_their_mean_size": 6.3}, "r²SCAN against HSE06": {"on_each_member's_sign": {"agree": 0, "disagree": 2}, "on_each_pair's_order": {"agree": 1, "disagree": 0}, "mean_difference": -0.81, "mean_absolute_difference_as_percent_of_the_mean_size": 135.0, "mean_absolute_difference_in_changes_between_members_as_percent_of_their_mean_size": 12.5}}}, {"quantity": "the level +2/+1 with the passivant, in eV over the valence edge of bixbyite In₂O₃", "methods_and_checks": ["Plane-wave PAW DFT, with waves that fade out about a cutoff of 510 eV and end at 561, the one k-point (¼, ¼, ¼) and 0.01 eV of Gaussian smearing. The meta-GGA r²SCAN and the screened hybrid HSE06 each relaxed all the atoms, at a fixed lattice. The learned potential PET-MAD proposed the forms. Each defect is in its lowest held charge, and a group such as OH is whole unless a note says otherwise. A layer's band edges are calculated apart, in the same functional on a k-mesh, and lined up by the potential at its inner atoms. They are the bulk material's, and lack a thin layer's confinement, though a monolayer's are those of the lone sheet. A crystal's have r²SCAN's shift from spin–orbit coupling, which nothing else has, and a glass's lie in the tails of its bands. Against 10 measured activation energies of H₂'s reaction with dangling bonds and of the H's loss, with zero-point terms, HSE06 was 0.35 eV off on average (16% of their size). That missed our marks, but beat predicting no change between like cases. The others' mean misses were: HISS 0.36 eV (17%), r²SCAN 0.39 eV (18%). At the Si and Ge of a channel, its barriers counted from H₂ in the gas were on average 0.33 eV too low (21%), and its energies to free an H atom 0.48 eV too high (18%). Some of the measured barriers count from H₂ dissolved in the oxide, which could move that first error by 0.1 eV (6%) either way. Those are all in Si, SiGe, SiC or SiO₂, and no other material's, passivant's or step's energy was checked. r²SCAN's anharmonic X–H stretches were on average 2.6% from 12 measured ones, some of them on free surfaces. That failed our check, as it did no better between like cases than predicting no change. Against 10 measured levels of dangling bonds at Si and SiC under SiO₂, HSE06 was 0.58 eV off on average (28% of the gap). That failed our check, as it did no better between like cases than predicting no change. On Si its +1/0 levels were on average 0.31 eV too low (28%), and its 0/−1 levels 0.13 eV too high (12%). On SiC those of a C adatom over a second-layer C, which may not be the measured centre, were 2.01 eV too high (62%). Against 46 measured levels of main-group defects in bulk crystals, placed in the middle of such stacks' channels, HSE06 gave a value for 43, and was 0.13 eV off on average (7% of the gap). That missed our marks, but beat predicting no change between like cases. Against 24 measured levels of transition metals placed likewise, HSE06 was 0.18 eV off on average (13% of the gap). That passed our check. Against 9 measured levels in insulators, which are less surely assigned, HSE06 gave a value for 7, and was 0.54 eV off on average (8% of the insulator's calculated gap), mostly too low. That missed our marks, but beat predicting no change between like cases. Against 36 measured valence offsets at insulators, HSE06 was 0.73 eV off on average (36% of their size), mostly too low. That missed our marks, but beat predicting no change between like cases. HSE06's isotropic hyperfine couplings were a median of 22% from 9 measured ones. That missed our marks, but beat predicting no change between like cases. On amorphous Al₂O₃ on bixbyite In₂O₃(001): The disorder of so small a cell leaves a built-in field of about 0.5 V/nm in the film, in HSE06, which shifts its levels with depth."], "members": [{"member": "Ti", "HSE06": 2.99, "HISS": 3.08, "TASK": 2.79}, {"member": "W", "note": "In HSE06's charge +4, +3 and +2 the passivant isn't bonded to W231, as it is in the rest. A level between the two sorts moves the passivant, which may have a barrier. With the passivant: In charge +2 the atoms ended in different forms in HSE06 and r²SCAN, so part of their difference is one of structure.", "HSE06": 3.29, "HISS": 4.05, "TASK": 2.55, "r²SCAN": 2.35}, {"member": "Zn", "note": "In HSE06 these two charges are never the lowest together. Bare: In HSE06's charge +1 the stack's own anions have bonded to each other (O82–O87), which takes two holes. A level that makes such a bond may be the stack's own, and the search reaches it beside only some defects. With the passivant: In HSE06's charge +2 the stack's own anions have bonded to each other (O82–O87), which takes two holes. A level that makes such a bond may be the stack's own, and the search reaches it beside only some defects.", "HSE06": 0.89, "HISS": 1.35, "TASK": -0.31}], "agreement": {"margin": 0.05, "HISS against HSE06": {"on_each_member's_sign": {"agree": 3, "disagree": 0}, "on_each_pair's_order": {"agree": 3, "disagree": 0}, "mean_difference": 0.437, "mean_absolute_difference_as_percent_of_the_mean_size": 18.3, "mean_absolute_difference_in_changes_between_members_as_percent_of_their_mean_size": 27.9}, "TASK against HSE06": {"on_each_member's_sign": {"agree": 2, "disagree": 1}, "on_each_pair's_order": {"agree": 2, "disagree": 1}, "mean_difference": -0.713, "mean_absolute_difference_as_percent_of_the_mean_size": 29.8, "mean_absolute_difference_in_changes_between_members_as_percent_of_their_mean_size": 41.7}}}]}